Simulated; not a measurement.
{"formula": "LiInCl2", "space_group": "Ima2", "property": "Bader charges", "method": {"name": "r²SCAN+rVV10, with Bader's analysis of the density", "program": "our DFT code", "known_error": "In our tests on over 100 crystals, our DFT code's and VASP's mean charges of an element differed by 0.01 e in the median, and by about 0.3 e at most, in perchlorates, where our DFT code's match a calculation with all the electrons."}, "notes": ["A Bader charge is not an oxidation state: in a salt it's usually smaller, and in an alloy it also counts how the atoms share the space.", "Our own script averages the atoms' charges, and gives any maximum of the density on a bond between two like atoms of a non-metal or metalloid to those atoms.", "The remaining notes are on the crystal's structure and ground state.", "The gap of a halide in r²SCAN+rVV10 is typically 25 to 35% too narrow, by our tests."], "structure": {"cell": {"a": 6.943, "b": 9.274, "c": 6.223}, "sites": [["Li", "4b", 0.25, 0.1355, 0], ["In", "4b", 0.25, 0.6484, 0.0523], ["Cl", "4a", 0, 0, 0.8471], ["Cl", "4b", 0.25, 0.1284, 0.3702]], "relaxed_in": "r²SCAN+rVV10", "starting_structure": "a calculated one from the Alexandria database"}, "values": {"mean_charges_e": {"Li": 0.9, "In": 0.74, "Cl": -0.82}, "mean_basin_volumes_Å3": {"Li": 3.5, "In": 31.3, "Cl": 32.7}}, "ground_state": {"method": "r²SCAN+rVV10", "program": "our DFT code", "energy_above_hull_meV_per_atom": 34, "magnetic_order": "none"}, "notes_on_the_results": {"notes": ["The remaining notes are on the crystal's structure and ground state.", "The crystal's relaxation began in space group Pna2_1 with 16 atoms in the primitive cell, and ended within 0.03 Å of the higher symmetry of space group Ima2."]}, "run_times": {"this_property": ["Our DFT code, r²SCAN+rVV10 single point with Bader charges (8 atoms, 192 k-points): 38 s on 4 vCPUs (Intel Xeon)."]}}